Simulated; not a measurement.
{"formula": "SeO2", "space_group": "P4_2/mbc", "property": "lattice thermal conductivity", "of": {"temperature_K": 300}, "method": {"name": "the phonons' Boltzmann equation with three-phonon, four-phonon and isotope scattering, and wave-like tunnelling between branches, on forces from r²SCAN+rVV10", "program": "The DFT code, phono3py 4.13 and FourPhonon 1.3, with our own scripts for the force constants", "known_error": "In our test of r²SCAN+rVV10 near 300 K on 14 crystals of layers or chains, and none of molecules, it was typically a factor of 1.4 from the measured value, and mostly too high."}, "notes": ["The conductivity is a mean over directions, for the perfect lattice as it is at 0 K, whether or not that survives to this temperature.", "The force constants were fitted to the forces in 58 randomly displaced supercells, with Born charges found by perturbation theory with r²SCAN.", "Across weak bonds the value is the least sure: in three layered crystals, other random supercells moved it by 11 to 24%, and the ratio of the best direction to the worst by up to 37%.", "The strongest bonds set the cubic forces' share, which says little of a loosely held atom.", "The carriers' medians are weighted by the heat that each mode carries, and that of the free path needn't be the product of the other two. These medians follow whichever modes still carry the heat, so more scattering can raise them.", "The carriers' speed along a direction is only its part that way, and the figures that name no direction are of the mean.", "Branches are counted from the lowest at each wavevector.", "The phonons' mesh has 225 wavevectors, and a listed mode's share of the heat is that of all its equivalent wavevectors together. The modes nearest Γ also stand for the longer waves that the mesh misses, so their shares, and those of the lowest frequencies, depend on the mesh. The four-phonon rates are sampled at random, so the lifetime and share of a mode that is scattered mostly that way can be far off.", "Tunnelling between branches is in the conductivity, and is left out of the shares of the heat and of the medians. Tunnelling isn't calculated again for any figure in grains, with one isotope or without four-phonon scattering.", "The grains' walls are taken to scatter every phonon.", "Wavevectors q are in the reciprocal axes of the conventional cell.", "The remaining notes are on the crystal's structure and ground state.", "The gap in r²SCAN+rVV10 is typically 20 to 30% too narrow, by our tests."], "values": {"conductivity_W_per_m_K": 2.4, "conductivity_by_axis_W_per_m_K": {"a": 1.5, "b": 1.5, "c": 4.3}, "isotopically_pure_conductivity_W_per_m_K": 2.5, "conductivity_in_100_nm_grains_W_per_m_K": 2.1, "lattice_thermal_diffusivity_mm2_per_s": 1.1, "isochoric_heat_capacity_MJ_per_m3_K": 2.16, "heat_carriers": {"median_free_path_nm": 6.1, "median_speed_km_per_s": 2.4, "median_lifetime_ps": 3.2, "percent_of_heat_capacity_that_carries_half_the_heat": 3.1}, "heat_carriers_along_the_best_direction": {"median_speed_km_per_s": 2.6, "median_lifetime_ps": 1.7, "percent_of_heat_capacity_that_carries_half_the_heat": 3.3}, "heat_carriers_along_the_worst_direction": {"median_speed_km_per_s": 1.4, "median_lifetime_ps": 5.8, "percent_of_heat_capacity_that_carries_half_the_heat": 0.6}, "frequency_below_which_heat_is_carried_cm-1": {"50%": 54, "90%": 531}, "percent_of_heat_by_frequency_cm-1": {"0 to 100": 65, "100 to 200": 14, "200 to 300": 7, "300 to 400": 2, "400 to 500": 0, "500 to 600": 8, "over 600": 4}, "percent_of_heat_by_branch": {"1": 10, "2": 13, "3": 26, "4": 3, "5": 3, "6": 1, "7 to 72": 44}, "modes_that_carry_the_most_heat": [{"branch": 3, "at": "q = (1/5, 0, 1/9)", "equivalent_wavevectors": 8, "frequency_cm-1": 43, "speed_km_per_s": 4.5, "lifetime_ps": 8.6, "percent_of_heat": 5.6}, {"branch": 3, "at": "q = (1/5, 0, 0)", "equivalent_wavevectors": 4, "frequency_cm-1": 25, "speed_km_per_s": 3.1, "lifetime_ps": 29, "percent_of_heat": 5.1}, {"branch": 3, "at": "q = (0, 0, 1/9)", "equivalent_wavevectors": 2, "frequency_cm-1": 41, "speed_km_per_s": 4.9, "lifetime_ps": 22, "percent_of_heat": 4.5}, {"branch": 2, "at": "q = (1/5, 0, 1/9)", "equivalent_wavevectors": 8, "frequency_cm-1": 28, "speed_km_per_s": 2.7, "lifetime_ps": 14, "percent_of_heat": 3.2}, {"branch": 3, "at": "q = (2/5, 1/5, 1/9)", "equivalent_wavevectors": 16, "frequency_cm-1": 44, "speed_km_per_s": 3.0, "lifetime_ps": 7.1, "percent_of_heat": 3.0}, {"branch": 2, "at": "q = (1/5, 0, 0)", "equivalent_wavevectors": 4, "frequency_cm-1": 12, "speed_km_per_s": 1.5, "lifetime_ps": 48, "percent_of_heat": 2.1}, {"branch": 2, "at": "q = (1/5, 1/5, 1/9)", "equivalent_wavevectors": 8, "frequency_cm-1": 35, "speed_km_per_s": 2.4, "lifetime_ps": 13, "percent_of_heat": 2.1}, {"branch": 3, "at": "q = (2/5, 0, 1/9)", "equivalent_wavevectors": 8, "frequency_cm-1": 42, "speed_km_per_s": 2.9, "lifetime_ps": 8.5, "percent_of_heat": 1.8}], "heat_capacity_weighted_anharmonic_linewidth_percent_of_frequency": 3.1, "cubic_forces_at_classical_thermal_displacements_percent_of_harmonic": 15, "four_phonon_percent_of_heat_carrying_phonons_scattering": 18, "tunnelling_percent_of_conductivity": 13}, "structure": {"cell": {"a": 8.283, "c": 5.065}, "sites": [["Se", "8h", 0.1352, 0.207, 0], ["O", "8g", 0.3622, 0.8622, 0.25], ["O", "8h", 0.0586, 0.8278, 0]], "relaxed_in": "r²SCAN+rVV10", "starting_structure": "a measured one from the Crystallography Open Database"}, "ground_state": {"method": "r²SCAN+rVV10", "program": "dft", "energy_above_hull_meV_per_atom": 0, "magnetic_order": "none"}, "notes_on_the_results": {"notes": ["The conductivity would be 24% higher without four-phonon scattering, and 1% lower in the relaxation-time approximation.", "Our own correction for the longest sound waves, which phono3py's mesh samples poorly, gives 10% of the conductivity.", "A separate calculation of its harmonic spectrum, by frozen waves, found no imaginary mode at its own wavevectors."]}, "run_times": {"this_property": ["Drawing of randomly displaced supercells: 2 s on 4 vCPUs (AMD EPYC).", "r²SCAN+rVV10 single point, 62 runs: from 6 s (120 atoms, 1 k-point) to 36 s (120 atoms, 2×2×2 k-mesh) on 16 vCPUs (AMD EPYC), summing to 14 min.", "r²SCAN DFPT permittivity and Born charges with their ground state (24 atoms, 24 k-points, further k-points of its own for the field's response): 13 s on 16 vCPUs (AMD EPYC).", "phono3py and FourPhonon, phonon Boltzmann transport with three-phonon scattering and randomly sampled four-phonon processes, after a fit of force constants to given forces (24 atoms, 225 three-phonon q-points): 2.6 min on 16 vCPUs (AMD EPYC).", "Together these used 4.4 vCPU-hours."]}}